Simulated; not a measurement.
{"series": "A molecule breaks one of a surface atom's bonds (the etchant: HF; the surface: amorphous Si₃N₄ with 4.3 NH₂ and 4.3 NH per nm²; the site: 2; the bond: to *N (a back bond); the atom's end groups: F; the atom's bonds to the solid: 3)", "what_changes": "the proton's relay", "about": "These values are gathered from the members' own records, and the series may have further members that aren't given here. A pair of members is compared in the methods that have both. The methods disagree on it if two put it in opposite orders, each by more than any stated margin, and it's otherwise too close to tell if one is within that margin. Signs are counted likewise. A percentage is null where the mean size is within the margin. Agreement between methods doesn't show that they're right.", "quantities": [{"quantity": "the barrier from the lowest earlier minimum on the surface to the saddle, in eV"}, {"quantity": "the largest rise on the whole way from the reactants to the products, any desorption included, in eV"}, {"quantity": "the saddle's energy from the gas, in eV"}, {"quantity": "the adsorption energy, in eV", "methods_and_checks": ["Plane-wave PAW DFT on slabs in VASP 6.6.1, with no zero-point terms. A learned potential proposed the structures, r²SCAN+rVV10 converged them, and any other method is a single point on those. Where 17 saddles from the same search were set against experiments, mostly for small molecules on silicon and metals, r²SCAN+rVV10's energy from the gas was off by 0.38 eV on average (70% of their mean size), and too low in 16. Against seven measured activation energies of eliminations from silanes, halodisilanes and germanes in the gas, r²SCAN+rVV10 with zero-point terms was off by 0.18 eV on average (8%), and missed our mark on the changes between like reactions (0.28 eV off, or about 100% of their mean size). On those molecules ωB97M-V (7%) and CCSD(T) (5%) met our marks. The highest step of one atom's removal didn't predict the measured activation energies of eight whole etches of Si and SiO₂, and missed our mark. Three of those, all by halogens or their atoms, had a stage for which no path to a stable product was found, and the other five were off by 0.8 eV on average (about 80%). These checks, and any counts of repeated searches, are from calculations in our DFT code, another code. The quickest 26 of 28 steps that were searched afresh in both codes had the same sort of outcome, though in one a search found only a part of the path. Their r²SCAN+rVV10 barriers and other energies differed by a mean 0.018 eV (under 2%), and by at most 0.05 eV but for two reaction energies (0.13 and 0.28 eV), whose searches probably found different products. The other 2 weren't compared. RPBE has no dispersion term, so can put a state that dispersion binds, as it does a large adsorbed molecule, far too high. The methods' agreement is therefore also counted without it."], "members": [{"member": "HF", "note": "Its own record lists a doubt. In its adsorbed complex a proton is shared or has passed to a base.", "r²SCAN+rVV10": -1.82, "HSE06-D3(BJ)": -1.65, "rev-vdW-DF2": -1.74, "RPBE": -1.05}, {"member": "H₂O", "note": "Its own record lists a doubt.", "r²SCAN+rVV10": -1.66, "HSE06-D3(BJ)": -1.6, "rev-vdW-DF2": -1.59, "RPBE": -0.93}, {"member": "NH₃", "note": "Its own record lists a doubt.", "r²SCAN+rVV10": -1.54, "HSE06-D3(BJ)": -1.42, "rev-vdW-DF2": -1.47, "RPBE": -0.78}, {"member": "a group of the surface", "note": "Its own record lists a doubt.", "r²SCAN+rVV10": -0.73, "HSE06-D3(BJ)": -0.64, "rev-vdW-DF2": -0.67, "RPBE": -0.34}, {"member": "none", "note": "Its own record lists a doubt. In its adsorbed complex a proton is shared or has passed to a base.", "r²SCAN+rVV10": -0.78, "HSE06-D3(BJ)": -0.71, "rev-vdW-DF2": -0.78, "RPBE": -0.4}], "agreement": {"margin": 0.03, "all methods but RPBE": {"on_each_member's_sign": {"agree": 5, "disagree": 0}, "on_each_pair's_order": {"agree": 10, "disagree": 0}}, "all methods": {"on_each_member's_sign": {"agree": 5, "disagree": 0}, "on_each_pair's_order": {"agree": 10, "disagree": 0}}, "HSE06-D3(BJ) against r²SCAN+rVV10": {"on_each_member's_sign": {"agree": 5, "disagree": 0}, "on_each_pair's_order": {"agree": 10, "disagree": 0}, "mean_difference": 0.102, "mean_absolute_difference_as_percent_of_the_mean_size": 7.8, "mean_absolute_difference_in_changes_between_members_as_percent_of_their_mean_size": 8.8}, "rev-vdW-DF2 against r²SCAN+rVV10": {"on_each_member's_sign": {"agree": 5, "disagree": 0}, "on_each_pair's_order": {"agree": 10, "disagree": 0}, "mean_difference": 0.056, "mean_absolute_difference_as_percent_of_the_mean_size": 4.3, "mean_absolute_difference_in_changes_between_members_as_percent_of_their_mean_size": 5.6}, "RPBE against r²SCAN+rVV10": {"on_each_member's_sign": {"agree": 5, "disagree": 0}, "on_each_pair's_order": {"agree": 10, "disagree": 0}, "mean_difference": 0.606, "mean_absolute_difference_as_percent_of_the_mean_size": 46.4, "mean_absolute_difference_in_changes_between_members_as_percent_of_their_mean_size": 37.6}}}, {"quantity": "the reaction energy, in eV", "methods_and_checks": ["Plane-wave PAW DFT on slabs in VASP 6.6.1, with no zero-point terms. A learned potential proposed the structures, r²SCAN+rVV10 converged them, and any other method is a single point on those. Where 17 saddles from the same search were set against experiments, mostly for small molecules on silicon and metals, r²SCAN+rVV10's energy from the gas was off by 0.38 eV on average (70% of their mean size), and too low in 16. Against seven measured activation energies of eliminations from silanes, halodisilanes and germanes in the gas, r²SCAN+rVV10 with zero-point terms was off by 0.18 eV on average (8%), and missed our mark on the changes between like reactions (0.28 eV off, or about 100% of their mean size). On those molecules ωB97M-V (7%) and CCSD(T) (5%) met our marks. The highest step of one atom's removal didn't predict the measured activation energies of eight whole etches of Si and SiO₂, and missed our mark. Three of those, all by halogens or their atoms, had a stage for which no path to a stable product was found, and the other five were off by 0.8 eV on average (about 80%). These checks, and any counts of repeated searches, are from calculations in our DFT code, another code. The quickest 26 of 28 steps that were searched afresh in both codes had the same sort of outcome, though in one a search found only a part of the path. Their r²SCAN+rVV10 barriers and other energies differed by a mean 0.018 eV (under 2%), and by at most 0.05 eV but for two reaction energies (0.13 and 0.28 eV), whose searches probably found different products. The other 2 weren't compared. RPBE has no dispersion term, so can put a state that dispersion binds, as it does a large adsorbed molecule, far too high. The methods' agreement is therefore also counted without it. A relay comes back unchanged, so it can't change this energy. Any differences here only show which forms of the surface and the product each case's search found."], "members": [{"member": "HF", "note": "Its own record lists a doubt. In its adsorbed complex a proton is shared or has passed to a base. It's to the lowest product found, which is at another bond or site than the path. The path's own is -1.39 eV in r²SCAN+rVV10.", "r²SCAN+rVV10": -2.25, "HSE06-D3(BJ)": -2.11, "rev-vdW-DF2": -1.9, "RPBE": -1.71}, {"member": "H₂O", "note": "Its own record lists a doubt. It's to the lowest product found, which is at another bond or site than the path. The path's own is -1.28 eV in r²SCAN+rVV10.", "r²SCAN+rVV10": -2.26, "HSE06-D3(BJ)": -2.11, "rev-vdW-DF2": -1.9, "RPBE": -1.71}, {"member": "NH₃", "note": "Its own record lists a doubt. It's to the lowest product found, which is at another bond or site than the path. The path's own is -1.39 eV in r²SCAN+rVV10.", "r²SCAN+rVV10": -2.25, "HSE06-D3(BJ)": -2.11, "rev-vdW-DF2": -1.9, "RPBE": -1.71}, {"member": "a group of the surface", "note": "Its own record lists a doubt. It's to the lowest product found. The path's own is -2.20 eV in r²SCAN+rVV10.", "r²SCAN+rVV10": -2.25, "HSE06-D3(BJ)": -2.11, "rev-vdW-DF2": -1.9, "RPBE": -1.71}, {"member": "none", "note": "Its own record lists a doubt. In its adsorbed complex a proton is shared or has passed to a base. It's to the lowest product found, which is at another bond or site than the path. The path's own is -1.39 eV in r²SCAN+rVV10.", "r²SCAN+rVV10": -2.25, "HSE06-D3(BJ)": -2.11, "rev-vdW-DF2": -1.89, "RPBE": -1.71}], "agreement": {"margin": 0.03, "all methods but RPBE": {"on_each_member's_sign": {"agree": 5, "disagree": 0}, "on_each_pair's_order": {"agree": 0, "disagree": 0, "too_close_to_tell": 10}}, "all methods": {"on_each_member's_sign": {"agree": 5, "disagree": 0}, "on_each_pair's_order": {"agree": 0, "disagree": 0, "too_close_to_tell": 10}}, "HSE06-D3(BJ) against r²SCAN+rVV10": {"on_each_member's_sign": {"agree": 5, "disagree": 0}, "on_each_pair's_order": {"agree": 0, "disagree": 0, "too_close_to_tell": 10}, "mean_difference": 0.142, "mean_absolute_difference_as_percent_of_the_mean_size": 6.3, "mean_absolute_difference_in_changes_between_members_as_percent_of_their_mean_size": null}, "rev-vdW-DF2 against r²SCAN+rVV10": {"on_each_member's_sign": {"agree": 5, "disagree": 0}, "on_each_pair's_order": {"agree": 0, "disagree": 0, "too_close_to_tell": 10}, "mean_difference": 0.354, "mean_absolute_difference_as_percent_of_the_mean_size": 15.7, "mean_absolute_difference_in_changes_between_members_as_percent_of_their_mean_size": null}, "RPBE against r²SCAN+rVV10": {"on_each_member's_sign": {"agree": 5, "disagree": 0}, "on_each_pair's_order": {"agree": 0, "disagree": 0, "too_close_to_tell": 10}, "mean_difference": 0.542, "mean_absolute_difference_as_percent_of_the_mean_size": 24.1, "mean_absolute_difference_in_changes_between_members_as_percent_of_their_mean_size": null}}}]}